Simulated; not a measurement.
{"formula": "TiH2", "space_group": "I4/mmm", "property": "orbital make-up of the electronic states", "method": {"name": "r²SCAN, with Löwdin's projections of the states", "program": "our DFT code", "known_error": "In our tests on 61 crystals, our DFT code and VASP agreed within 0.05 eV on a centre and 1 point on a share nine times in ten, but another choice of orbitals often changes a share by 10 to 60% of itself, and typically moves a centre by 0.1 eV, or by 0.3 for an early metal's d and 0.7 for a metal's p."}, "notes": ["Our DFT code projects the states on free atoms' orbitals, made orthogonal by Löwdin's method, and our own script averages over energy, so counts and shares are approximate.", "A shell's centre is the mean energy of the middle 80% of its filled states, over all its element's atoms, and its marks are the means around their 10% and 90% points. Its count includes its share of the bonds, so a formally empty shell has one too.", "Energies are from the Fermi level, and states are counted down to −12 eV, or −17 for Ti 3d. A shell may have gaps between its marks, so its centre is a mean and needn't be a level. Weight in a distant band can pull a mark far out, and the centre too.", "Densities of states are of both spins, and are converged to about 5%, except beside narrow peaks and in dips. Those at the Fermi level are averaged over about 0.1 eV, so beside a steep edge they take in its tail.", "The rest of the states lies in shells that aren't named, such as most elements' outer s, or in no orbital, as between the atoms. Most metals' empty p shells aren't projected on, so their neighbours' counts and shares take in part of that weight."], "structure": {"cell": {"a": 3.195, "c": 4.171}, "sites": [["Ti", "2a", 0, 0, 0], ["H", "4d", 0, 0.5, 0.25]], "relaxed_in": "r²SCAN", "starting_structure": "a measured one, of the deuterated compound, from the Crystallography Open Database"}, "values": {"filled_shells": {"Ti 3d": {"electrons_per_atom": 3.0, "centre_eV": -2.84, "lower_mark_eV": -6.7, "upper_mark_eV": -0.3}, "H 1s": {"electrons_per_atom": 1.2, "centre_eV": -6.54, "lower_mark_eV": -8.8, "upper_mark_eV": -4.9}}, "states_at_the_fermi_level_per_eV_per_atom": 0.29, "mean_states_per_eV_per_atom_in_ranges_from_the_fermi_level": {"−1.5 to 0 eV": 0.27, "−0.3 to 0 eV": 0.34, "0 to 0.3 eV": 0.38, "0 to 1.5 eV": 0.52}, "shares_at_the_fermi_level_percent": {"Ti 3d": 98, "the rest": 2}, "states_at_the_fermi_level_per_eV_per_atom_of_its_element": {"Ti 3d": 0.84, "H 1s": 0.001}}, "ground_state": {"method": "r²SCAN", "program": "our DFT code", "energy_above_hull_meV_per_atom": 0, "magnetic_order": "none"}, "notes_on_the_results": {"notes": ["Within 1.5 eV of the Fermi level the density of states, per eV and atom and averaged over about 0.1 eV, is highest (0.66) at +0.95 eV. Within 1.5 eV of the Fermi level it is lowest (0.23) at −1.20 eV."]}, "run_times": {"this_property": ["Our DFT code, r²SCAN single point with density of states (3 atoms, 16×16×16 k-mesh, 29×29×29 k-mesh for the density of states): 11 s on 4 vCPUs (AMD EPYC)."]}}